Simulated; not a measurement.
{"series": "Responses to fields and strains: Fluorite oxides with 1 Sr on cation sites and 1 anion vacancy, in a cell of 32 formula units, as a (001) film at +3% strain", "what_changes": "the host", "about": "These values are gathered from the members' own records, and the series may have further members that aren't given here. A pair of members is compared in the methods that have both. The methods disagree on it if two put it in opposite orders, each by more than any stated margin, and it's otherwise too close to tell if one is within that margin. Signs are counted likewise. A percentage is null where the mean size is within the margin. Agreement between methods doesn't show that they're right.", "quantities": [{"quantity": "the polar phase's static permittivity normal to the film", "methods_and_checks": ["DFT, for one domain at 0 K, from structures that the learned potential PET-MAD proposed. Each functional has its own relaxations. Against measurements, the static permittivity of stress-free cells in r²SCAN+rVV10 had errors of −31 to +145% (8 values) in HfO2 and its alloys and −11 to +27% (6 values) in ZrO2 and its alloys."], "members": [{"member": "Hf0.5Zr0.5O2", "r²SCAN+rVV10": 29.3, "PBEsol": 30.7, "LDA": 27.2}, {"member": "HfO2", "r²SCAN+rVV10": 27.2, "PBEsol": 29.2, "LDA": 25.2}, {"member": "ZrO2", "r²SCAN+rVV10": 31.9, "PBEsol": 33.3, "LDA": 29.8}], "agreement": {"margin": 0.3, "all methods": {"on_each_member's_sign": {"agree": 3, "disagree": 0}, "on_each_pair's_order": {"agree": 3, "disagree": 0}}, "PBEsol against r²SCAN+rVV10": {"on_each_member's_sign": {"agree": 3, "disagree": 0}, "on_each_pair's_order": {"agree": 3, "disagree": 0}, "mean_difference": 1.6, "mean_absolute_difference_as_percent_of_the_mean_size": 5.4, "mean_absolute_difference_in_changes_between_members_as_percent_of_their_mean_size": 12.8}, "LDA against r²SCAN+rVV10": {"on_each_member's_sign": {"agree": 3, "disagree": 0}, "on_each_pair's_order": {"agree": 3, "disagree": 0}, "mean_difference": -2.07, "mean_absolute_difference_as_percent_of_the_mean_size": 7.0, "mean_absolute_difference_in_changes_between_members_as_percent_of_their_mean_size": 2.1}}}, {"quantity": "the polar phase's e33, in C/m²", "methods_and_checks": ["DFT, for one domain at 0 K, from structures that the learned potential PET-MAD proposed. Each functional has its own relaxations. Signs are for an axis along the polarisation, as counted from the fluorite structure. This quantity wasn't checked against measurements in HfO2 or ZrO2."], "members": [{"member": "Hf0.5Zr0.5O2", "r²SCAN+rVV10": -2.65, "PBEsol": -2.6, "LDA": -2.42}, {"member": "HfO2", "r²SCAN+rVV10": -2.78, "PBEsol": -2.83, "LDA": -2.41}, {"member": "ZrO2", "r²SCAN+rVV10": -2.52, "PBEsol": -2.48, "LDA": -2.53}], "agreement": {"margin": 0.015, "all methods": {"on_each_member's_sign": {"agree": 3, "disagree": 0}, "on_each_pair's_order": {"agree": 0, "disagree": 2, "too_close_to_tell": 1}}, "PBEsol against r²SCAN+rVV10": {"on_each_member's_sign": {"agree": 3, "disagree": 0}, "on_each_pair's_order": {"agree": 3, "disagree": 0}, "mean_difference": 0.0133, "mean_absolute_difference_as_percent_of_the_mean_size": 1.8, "mean_absolute_difference_in_changes_between_members_as_percent_of_their_mean_size": 38.5}, "LDA against r²SCAN+rVV10": {"on_each_member's_sign": {"agree": 3, "disagree": 0}, "on_each_pair's_order": {"agree": 0, "disagree": 2, "too_close_to_tell": 1}, "mean_difference": 0.197, "mean_absolute_difference_as_percent_of_the_mean_size": 7.7, "mean_absolute_difference_in_changes_between_members_as_percent_of_their_mean_size": 146.2}}}, {"quantity": "the polar phase's d33 with its plane clamped, in pm/V", "methods_and_checks": ["DFT, for one domain at 0 K, from structures that the learned potential PET-MAD proposed. Each functional has its own relaxations. Signs are for an axis along the polarisation, as counted from the fluorite structure. This quantity wasn't checked against measurements in HfO2 or ZrO2."], "members": [{"member": "Hf0.5Zr0.5O2", "note": "Its own record lists a doubt. The polar phase's softest strain has a modulus of 37 GPa in r²SCAN+rVV10, 33 GPa in PBEsol and 56 GPa in LDA, so the constants d that involve it are uncertain.", "r²SCAN+rVV10": -8.98, "PBEsol": -9.39, "LDA": -7.64}, {"member": "HfO2", "note": "Its own record lists a doubt. The polar phase's softest strain has a modulus of 36 GPa in r²SCAN+rVV10, 26 GPa in PBEsol and 55 GPa in LDA, so the constants d that involve it are uncertain.", "r²SCAN+rVV10": -9.91, "PBEsol": -12.01, "LDA": -7.56}, {"member": "ZrO2", "note": "Its own record lists a doubt. The polar phase's softest strain has a modulus of 35 GPa in r²SCAN+rVV10, 30 GPa in PBEsol and 53 GPa in LDA, so the constants d that involve it are uncertain.", "r²SCAN+rVV10": -8.78, "PBEsol": -9.33, "LDA": -8.32}], "agreement": {"margin": 0.05, "all methods": {"on_each_member's_sign": {"agree": 3, "disagree": 0}, "on_each_pair's_order": {"agree": 0, "disagree": 3}}, "PBEsol against r²SCAN+rVV10": {"on_each_member's_sign": {"agree": 3, "disagree": 0}, "on_each_pair's_order": {"agree": 3, "disagree": 0}, "mean_difference": -1.02, "mean_absolute_difference_as_percent_of_the_mean_size": 11.1, "mean_absolute_difference_in_changes_between_members_as_percent_of_their_mean_size": 149.6}, "LDA against r²SCAN+rVV10": {"on_each_member's_sign": {"agree": 3, "disagree": 0}, "on_each_pair's_order": {"agree": 0, "disagree": 3}, "mean_difference": 1.38, "mean_absolute_difference_as_percent_of_the_mean_size": 15.0, "mean_absolute_difference_in_changes_between_members_as_percent_of_their_mean_size": 167.3}}}, {"quantity": "the monoclinic phase's static permittivity normal to the film, with its long axis (when stress-free) in the film's plane and its twofold axis in the film's plane", "methods_and_checks": ["DFT, for one domain at 0 K, from structures that the learned potential PET-MAD proposed. Each functional has its own relaxations. Against measurements, the static permittivity of stress-free cells in r²SCAN+rVV10 had errors of −31 to +145% (8 values) in HfO2 and its alloys and −11 to +27% (6 values) in ZrO2 and its alloys."], "members": [{"member": "Hf0.5Zr0.5O2", "r²SCAN+rVV10": 20.9, "r²SCAN": 21.3, "PBEsol": 21.9, "LDA": 20.7}, {"member": "HfO2", "r²SCAN+rVV10": 19.5, "r²SCAN": 19.9, "PBEsol": 20.6, "LDA": 19.7}, {"member": "ZrO2", "r²SCAN+rVV10": 22.1, "r²SCAN": 22.5, "PBEsol": 23.1, "LDA": 21.7}], "agreement": {"margin": 0.2, "all methods": {"on_each_member's_sign": {"agree": 3, "disagree": 0}, "on_each_pair's_order": {"agree": 3, "disagree": 0}}, "r²SCAN against r²SCAN+rVV10": {"on_each_member's_sign": {"agree": 3, "disagree": 0}, "on_each_pair's_order": {"agree": 3, "disagree": 0}, "mean_difference": 0.4, "mean_absolute_difference_as_percent_of_the_mean_size": 1.9, "mean_absolute_difference_in_changes_between_members_as_percent_of_their_mean_size": 0.0}, "PBEsol against r²SCAN+rVV10": {"on_each_member's_sign": {"agree": 3, "disagree": 0}, "on_each_pair's_order": {"agree": 3, "disagree": 0}, "mean_difference": 1.03, "mean_absolute_difference_as_percent_of_the_mean_size": 5.0, "mean_absolute_difference_in_changes_between_members_as_percent_of_their_mean_size": 3.8}, "LDA against r²SCAN+rVV10": {"on_each_member's_sign": {"agree": 3, "disagree": 0}, "on_each_pair's_order": {"agree": 3, "disagree": 0}, "mean_difference": -0.133, "mean_absolute_difference_as_percent_of_the_mean_size": 1.3, "mean_absolute_difference_in_changes_between_members_as_percent_of_their_mean_size": 23.1}}}]}